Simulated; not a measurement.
{"formula": "Y2Ti3O9", "space_group": "Pnma", "property": "phonon spectrum", "method": {"name": "harmonic phonons by finite displacements in r²SCAN", "program": "Our DFT code for the forces and phonopy 4.13 for the interpolation, with our own scripts for the force constants and sums", "known_error": "In our tests of r²SCAN, 11 of 136 crystals with a measured structure had an imaginary mode, and in 7 crystals whose lowest mode was at 20i to 73i cm⁻¹, VASP's lay within 9 cm⁻¹ of it."}, "notes": ["The force constants are from frozen waves at 8 distinct wavevectors, on a superlattice that is at least 10 Å across.", "The LO–TO splitting is from Born charges and ε∞ found by perturbation theory in our DFT code with r²SCAN.", "The optical frequencies at Γ are without the shift of the longitudinal modes.", "The zone's boundary is listed only where a wave doubles the cell.", "The dispersion's lines are in the reciprocal axes of the conventional cell, and run from Γ up to the wave that doubles the primitive cell. A point with * is interpolated, which is least sure for the lowest branches, and can make a real mode imaginary. At ζ = 0 the longitudinal modes have their shift for that direction. Only the lowest and the highest modes are listed, and … stands for the rest.", "A negative frequency is an imaginary one.", "Wavevectors q are in the reciprocal axes of the conventional cell.", "The remaining notes are on the crystal's structure and ground state.", "The gap in r²SCAN is typically 20 to 30% too narrow, by our tests."], "caution": "Some of these results are doubtful; see the notes after them.", "structure": {"cell": {"a": 16.378, "b": 7.613, "c": 5.265}, "sites": [["Y", "4c", 0.0167, 0.25, 0.4902], ["Y", "4c", 0.1864, 0.25, 0.0166], ["Ti", "4a", 0, 0, 0], ["Ti", "8d", 0.1662, 0.5074, 0.5046], ["O", "4c", 0.1546, 0.25, 0.6036], ["O", "4c", 0.33, 0.25, 0.9377], ["O", "4c", 0.492, 0.25, 0.587], ["O", "8d", 0.062, 0.5307, 0.6861], ["O", "8d", 0.0958, 0.0664, 0.2081], ["O", "8d", 0.242, 0.534, 0.7724]], "relaxed_in": "r²SCAN", "starting_structure": "a calculated one from the Materials Project"}, "values": {"has_imaginary_modes": true, "most_imaginary_frequency_cm-1": -109, "most_imaginary_at": "Γ", "highest_frequency_cm-1": 862, "optical_frequencies_at_gamma_cm-1": [-109, -106, 62, 85, 85, 92, 92, 106, 114, 117, 117, 121, 122, 123, 124, 125, 128, 133, 133, 139, 140, 145, 146, 146, 150, 154, 169, 177, 179, 182, 184, 185, 186, 186, 190, 195, 199, 199, 200, 202, 205, 212, 213, 222, 227, 231, 231, 234, 235, 238, 238, 247, 249, 255, 258, 270, 272, 278, 279, 279, 283, 285, 285, 287, 289, 294, 295, 296, 296, 300, 309, 317, 317, 319, 325, 327, 330, 335, 339, 341, 344, 345, 346, 348, 351, 355, 355, 365, 366, 368, 370, 371, 378, 379, 386, 395, 408, 408, 410, 412, 414, 417, 421, 422, 424, 427, 430, 432, 432, 432, 439, 447, 449, 454, 462, 472, 473, 475, 479, 481, 482, 482, 483, 487, 487, 490, 493, 497, 498, 503, 514, 518, 518, 522, 522, 523, 523, 529, 531, 532, 532, 535, 537, 542, 542, 543, 548, 549, 569, 570, 572, 577, 578, 595, 749, 751, 758, 760, 764, 784, 793, 799, 823, 832, 833], "highest_longitudinal_frequency_at_gamma_cm-1": 862, "frequencies_at_zone_boundary_cm-1": {"q = (1/2, 0, 0)": [-107, -107, 43, 43, 51, 51, 78, 78, 91, 91, 106, 106, 118, 118, 119, 119, 124, 124, 129, 129, 137, 137, 141, 141, 146, 146, 159, 159, 166, 166, 172, 172, 187, 187, 189, 189, 193, 193, 194, 194, 201, 201, 211, 211, 221, 221, 225, 225, 232, 232, 234, 234, 245, 245, 251, 251, 264, 264, 269, 269, 273, 273, 283, 283, 286, 286, 294, 294, 296, 296, 304, 304, 306, 306, 315, 315, 333, 333, 339, 339, 343, 343, 343, 343, 347, 347, 348, 348, 358, 358, 359, 359, 374, 374, 375, 375, 398, 398, 402, 402, 406, 406, 414, 414, 418, 418, 426, 426, 428, 428, 438, 438, 451, 451, 452, 452, 462, 462, 473, 473, 478, 478, 482, 482, 484, 484, 491, 491, 497, 497, 499, 499, 512, 512, 516, 516, 522, 522, 523, 523, 532, 532, 532, 532, 537, 537, 547, 547, 549, 549, 562, 562, 573, 573, 589, 589, 748, 748, 756, 756, 759, 759, 789, 789, 823, 823, 833, 833], "q = (1/2, 0, 1/2)": [-104, -104, 82, 82, 89, 89, 91, 91, 95, 95, 104, 104, 107, 107, 117, 117, 122, 122, 130, 130, 137, 137, 142, 142, 146, 146, 158, 158, 165, 165, 166, 166, 172, 172, 184, 184, 206, 206, 210, 210, 217, 217, 219, 219, 230, 230, 236, 236, 243, 243, 251, 251, 254, 254, 258, 258, 266, 266, 267, 267, 269, 269, 280, 280, 286, 286, 292, 292, 297, 297, 305, 305, 308, 308, 313, 313, 319, 319, 328, 328, 331, 331, 331, 331, 335, 335, 350, 350, 353, 353, 372, 372, 375, 375, 375, 375, 389, 389, 392, 392, 401, 401, 408, 408, 413, 413, 424, 424, 424, 424, 427, 427, 442, 442, 446, 446, 456, 456, 456, 456, 473, 473, 475, 475, 479, 479, 484, 484, 491, 491, 493, 493, 504, 504, 506, 506, 532, 532, 533, 533, 539, 539, 541, 541, 543, 543, 549, 549, 560, 560, 578, 578, 581, 581, 603, 603, 723, 723, 762, 762, 769, 769, 782, 782, 808, 808, 812, 812], "q = (0, 0, 1/2)": [-104, -104, 83, 83, 86, 86, 95, 95, 97, 97, 108, 108, 116, 116, 124, 124, 124, 124, 128, 128, 129, 129, 146, 146, 150, 150, 151, 151, 153, 153, 169, 169, 176, 176, 199, 199, 200, 200, 201, 201, 213, 213, 218, 218, 226, 226, 228, 228, 235, 235, 251, 251, 255, 255, 260, 260, 266, 266, 272, 272, 277, 277, 285, 285, 285, 285, 293, 293, 293, 293, 302, 302, 310, 310, 311, 311, 321, 321, 322, 322, 327, 327, 335, 335, 350, 350, 355, 355, 357, 357, 361, 361, 374, 374, 374, 374, 386, 386, 393, 393, 400, 400, 408, 408, 410, 410, 421, 421, 426, 426, 430, 430, 445, 445, 445, 445, 459, 459, 459, 459, 469, 469, 471, 471, 480, 480, 486, 486, 490, 490, 493, 493, 504, 504, 511, 511, 529, 529, 532, 532, 540, 540, 541, 541, 543, 543, 551, 551, 558, 558, 575, 575, 586, 586, 602, 602, 723, 723, 762, 762, 767, 767, 784, 784, 808, 808, 812, 812], "q = (0, 1/2, 0)": [78, 78, 82, 82, 98, 98, 98, 98, 108, 108, 114, 114, 131, 131, 135, 135, 135, 135, 140, 140, 143, 143, 156, 156, 160, 160, 165, 165, 170, 170, 175, 175, 179, 179, 206, 206, 206, 206, 208, 208, 220, 220, 229, 229, 231, 231, 232, 232, 250, 250, 251, 251, 255, 255, 259, 259, 264, 264, 274, 274, 275, 275, 286, 286, 292, 292, 293, 293, 295, 295, 301, 301, 312, 312, 312, 312, 325, 325, 333, 333, 341, 341, 346, 346, 348, 348, 352, 352, 362, 362, 368, 368, 374, 374, 378, 378, 384, 384, 390, 390, 391, 391, 403, 403, 417, 417, 418, 418, 424, 424, 441, 441, 443, 443, 451, 451, 454, 454, 467, 467, 473, 473, 479, 479, 486, 486, 490, 490, 496, 496, 503, 503, 515, 515, 517, 517, 523, 523, 527, 527, 530, 530, 534, 534, 542, 542, 551, 551, 554, 554, 556, 556, 566, 566, 566, 566, 750, 750, 752, 752, 777, 777, 777, 777, 845, 845, 848, 848], "q = (0, 1/2, 1/2)": [85, 85, 90, 90, 101, 101, 105, 105, 106, 106, 109, 109, 114, 114, 117, 117, 121, 121, 130, 130, 151, 151, 153, 153, 157, 157, 160, 160, 175, 175, 180, 180, 203, 203, 206, 206, 212, 212, 214, 214, 227, 227, 234, 234, 249, 249, 250, 250, 252, 252, 258, 258, 264, 264, 266, 266, 279, 279, 280, 280, 281, 281, 289, 289, 299, 299, 300, 300, 301, 301, 307, 307, 317, 317, 319, 319, 324, 324, 329, 329, 332, 332, 348, 348, 348, 348, 355, 355, 365, 365, 369, 369, 376, 376, 376, 376, 391, 391, 394, 394, 398, 398, 401, 401, 406, 406, 410, 410, 418, 418, 424, 424, 432, 432, 434, 434, 451, 451, 451, 451, 467, 467, 470, 470, 474, 474, 475, 475, 489, 489, 490, 490, 495, 495, 508, 508, 520, 520, 528, 528, 538, 538, 540, 540, 545, 545, 552, 552, 575, 575, 581, 581, 586, 586, 589, 589, 746, 746, 751, 751, 771, 771, 776, 776, 825, 825, 828, 828], "q = (1/2, 1/2, 0)": [85, 85, 85, 85, 96, 96, 96, 96, 107, 107, 107, 107, 134, 134, 134, 134, 138, 138, 138, 138, 156, 156, 156, 156, 167, 167, 167, 167, 174, 174, 174, 174, 191, 191, 191, 191, 206, 206, 206, 206, 216, 216, 216, 216, 233, 233, 233, 233, 239, 239, 239, 239, 264, 264, 264, 264, 278, 278, 278, 278, 282, 282, 282, 282, 288, 288, 288, 288, 306, 306, 306, 306, 314, 314, 314, 314, 325, 325, 325, 325, 340, 340, 340, 340, 347, 347, 347, 347, 359, 359, 359, 359, 376, 376, 376, 376, 391, 391, 391, 391, 400, 400, 400, 400, 417, 417, 417, 417, 429, 429, 429, 429, 449, 449, 449, 449, 463, 463, 463, 463, 476, 476, 476, 476, 486, 486, 486, 486, 499, 499, 499, 499, 519, 519, 519, 519, 521, 521, 521, 521, 533, 533, 533, 533, 548, 548, 548, 548, 554, 554, 554, 554, 566, 566, 566, 566, 751, 751, 751, 751, 777, 777, 777, 777, 847, 847, 847, 847], "q = (1/2, 1/2, 1/2)": [87, 87, 87, 87, 103, 103, 103, 103, 110, 110, 110, 110, 114, 114, 114, 114, 125, 125, 125, 125, 137, 137, 137, 137, 157, 157, 157, 157, 188, 188, 188, 188, 207, 207, 207, 207, 223, 223, 223, 223, 230, 230, 230, 230, 247, 247, 247, 247, 254, 254, 254, 254, 266, 266, 266, 266, 276, 276, 276, 276, 280, 280, 280, 280, 297, 297, 297, 297, 308, 308, 308, 308, 316, 316, 316, 316, 327, 327, 327, 327, 342, 342, 342, 342, 351, 351, 351, 351, 359, 359, 359, 359, 384, 384, 384, 384, 395, 395, 395, 395, 401, 401, 401, 401, 408, 408, 408, 408, 417, 417, 417, 417, 435, 435, 435, 435, 451, 451, 451, 451, 469, 469, 469, 469, 475, 475, 475, 475, 490, 490, 490, 490, 501, 501, 501, 501, 524, 524, 524, 524, 539, 539, 539, 539, 549, 549, 549, 549, 579, 579, 579, 579, 587, 587, 587, 587, 748, 748, 748, 748, 774, 774, 774, 774, 826, 826, 826, 826]}, "dispersion_cm-1": {"(ζ, 0, 0)": {"ζ = 0": [-109, -106, 0, 0, 0, 68, 85, 85, 92, 92, 106, 115, 117, 117, 121, 122, 123, 124, "…", 793, 823, 823, 832, 833], "ζ = 1/4*": [-108, -106, 22, 26, 41, 60, 73, 88, 93, 97, 106, 113, 113, 115, 120, "…", 792, 823, 823, 832, 833], "ζ = 1/2": [-107, -107, 43, 43, 51, 51, 78, 78, 91, 91, 106, 106, 118, 118, 119, 119, 125, 125, 129, 129, 137, 137, 141, 141, 146, 146, 159, 159, 166, 166, "…", 756, 756, 759, 759, 789, 789, 823, 823, 833, 833]}, "(0, ζ, 0)": {"ζ = 0": [-106, -64, 0, 0, 0, 62, 85, 92, 92, 106, 115, 117, 117, 121, 122, 123, 124, "…", 793, 799, 823, 832, 862], "ζ = 1/4*": [47, 53, 74, 87, 88, 93, 95, 95, 98, 99, 113, 114, 122, 125, 127, "…", 786, 820, 836, 842, 859], "ζ = 1/2": [78, 78, 82, 82, 98, 98, 98, 98, 107, 107, 114, 114, 131, 131, 135, 135, 135, 135, 140, 140, 143, 143, 156, 156, 160, 160, 165, 165, 170, 170, "…", 752, 752, 777, 777, 777, 777, 845, 845, 848, 848]}, "(0, 0, ζ)": {"ζ = 0": [-109, -106, 0, 0, 0, 62, 85, 85, 92, 92, 106, 115, 117, 118, 121, 122, 123, 124, "…", 793, 799, 823, 832, 833], "ζ = 1/4*": [-105, -105, 56, 63, 84, 89, 95, 95, 101, 106, 108, 112, 114, 118, 121, 122, "…", 788, 796, 802, 825, 831], "ζ = 1/2": [-104, -104, 83, 83, 86, 86, 95, 95, 97, 97, 108, 108, 116, 116, 123, 123, 124, 124, 128, 128, 129, 129, 146, 146, 150, 150, 151, 151, 153, 153, "…", 762, 762, 767, 767, 784, 784, 808, 808, 812, 812]}}, "density_of_states": {"bin_width_cm-1": 50, "percent_of_modes": [0, 4, 10, 8, 9, 11, 9, 9, 9, 10, 9, 5, 0, 0, 1, 4, 2, 0], "percent_imaginary": 0.4}, "mean_frequency_cm-1": null, "zero_point_energy_meV_per_atom": null, "vibrational_entropy_J_per_K_mol_atoms": null, "isochoric_heat_capacity_J_per_K_mol_atoms": null}, "ground_state": {"method": "r²SCAN", "program": "our DFT code", "energy_above_hull_meV_per_atom": 52, "magnetic_order": "none"}, "notes_on_the_results": {"notes": ["There are imaginary modes at 4 of the 8 wavevectors that were calculated. The lowest calculated mode is 109i cm⁻¹ at Γ. It has 84% of its kinetic energy on Ti and 15% on O, and moves the atoms mostly along b. Ti moves furthest. So the crystal would distort at 0 K, unless zero-point motion prevents it. Heat can make such a structure stable, which harmonic phonons can't show.", "The sums over the modes don't count as values, since they need every mode to be real. With every imaginary mode, which is 0.4% of all, taken as a real one of the same size, the sums over the zone give a mean frequency of 361 cm⁻¹, a zero-point energy of 67.2 meV per atom, and at 298 K an entropy of 18.2 and a heat capacity of 19.1 J/(K·mol of atoms). The lowest gap in the spectrum runs from 603 to 723 cm⁻¹."]}, "run_times": {"this_property": ["Our DFT code, r²SCAN single point, 208 runs: from 24 s (56 atoms, 48 k-points) to 5.2 min (112 atoms, 24 k-points) on 16 vCPUs, summing to 7.1 h.", "Our DFT code, r²SCAN DFPT permittivity and Born charges with their ground state (56 atoms, 24 k-points, further k-points of its own for the field's response): 41 s on 16 vCPUs (AMD EPYC).", "phonopy, phonon spectrum and thermal properties from given force constants (56 atoms): 43 s on 4 vCPUs (Intel Xeon).", "phonopy, phonon density of states from given force constants (56 atoms): 4 s on 4 vCPUs (Intel Xeon).", "phonopy, phonon dispersion from given force constants (56 atoms): 4 s on 4 vCPUs (Intel Xeon).", "Together these used 114 vCPU-hours."]}}